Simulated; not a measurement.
{"formula": "MgCd3", "space_group": "P6_3/mmc", "property": "vacancy", "of": {"defect": "Mg vacancy", "charge": 0}, "method": {"name": "r²SCAN supercell, relaxed in a fixed cell", "program": "dft", "known_error": "In 25 pure metals the vacancy's energy was 0.3 eV from the measured one on average and up to 1.1 eV off; no alloy or metallic compound was checked, and of magnetic compounds only two oxides, whose O vacancies were 0.3 and 0.9 eV too high."}, "notes": ["It is in a supercell of 48 atoms that repeats every 9.8 Å.", "Its cell was run without spin, so no moment was looked for.", "In the compound the chemical potential of Mg is at most its element's, and wherever it is lower, the vacancy costs less by as much."], "values": {"formation_energy_with_its_atom_put_in_its_element_eV": 0.31, "the_same_with_no_atom_moved_eV": 0.45, "element_as": "hcp Mg (space group P6_3/mmc)", "change_of_net_moment_muB": null}, "structure": {"cell": {"a": 6.308, "c": 4.879}, "sites": [["Mg", "2c", "1/3", "2/3", 0.25], ["Cd", "6h", 0.833, 0.666, 0.25]], "relaxed_in": "r²SCAN", "starting_structure": "a measured one from the Crystallography Open Database"}, "ground_state": {"method": "r²SCAN", "program": "dft", "energy_above_hull_meV_per_atom": 0, "magnetic_order": "none"}, "notes_on_the_results": {"notes": ["Relaxing moves the nearest atoms: 12 Cd by 0.08 Å inwards on average.", "A learned potential (PET-OMat) gave DFT its first guess, and found no other low minimum by pushing the atoms around this vacancy."]}, "run_times": {"this_property": ["The learned potential PET-OMat, relaxations of a supercell with a vacancy (47 atoms, 1 defect position): 22 s on 16 vCPUs (AMD EPYC).", "r²SCAN relaxation in a fixed cell, 2 runs (3×3×3 k-mesh): 29 s (47 atoms, 3 steps) and 52 s (48 atoms, 4 steps) on 16 vCPUs (AMD EPYC).", "r²SCAN single point, 2 runs (8 atoms): 8 s (162 k-points) and 16 s (972 k-points) on 4 vCPUs (AMD EPYC).", "r²SCAN single point, 2 runs (47 atoms): 20 s (3×3×3 k-mesh) and 80 s (162 k-points) on 16 vCPUs (AMD EPYC).", "Together these used 56 vCPU-minutes.", "Its runs, timed or not, include those on the perfect crystal, but not any shared ones behind its element's energy."]}}